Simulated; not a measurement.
{"formula": "KScCr2O8", "space_group": "P-3m1", "property": "effective masses", "method": {"name": "r²SCAN without spin–orbit coupling or phonons, as the bare bands' conductivity masses, averaged over each edge's carriers at 300 K", "program": "The DFT code and BoltzTraP2 26.3.1", "known_error": "In our tests against HSE06 with spin–orbit coupling, r²SCAN's mean masses were 8% off for the electrons of 12 semiconductors and 13% off for the holes of nine, which were mostly too light."}, "notes": ["A carrier's mass is the harmonic mean over directions.", "The distance to the next band is the least at one k-point, among the states within 0.1 eV of the edge.", "Values are capped at 50 mₑ. A heavier mass is only rough, and the interpolation's noise can make it far too light.", "The remaining notes are on the crystal's structure and ground state.", "In a chromate or an alkali metal's vanadate, the gap in r²SCAN can be too wide, as four were by 15 to 23% in our tests."], "values": {"electron_mass_mₑ": 2.0, "electron_masses_by_direction_mₑ": {"in the ab plane": 1.5, "along c": 7.1}, "electron_density_of_states_mass_mₑ": 3.5, "effective_density_of_conduction_states_at_300_K_per_cm3": 1.6e+20, "conduction_bottom_at": "Γ", "distance_to_the_next_conduction_band_eV": 0.0, "hole_mass_mₑ": 2.8, "hole_masses_by_direction_mₑ": {"in the ab plane": 1.9, "along c": "over 50"}, "hole_density_of_states_mass_mₑ": 4.7, "effective_density_of_valence_states_at_300_K_per_cm3": 2.6e+20, "valence_top_at": "Γ", "distance_to_the_next_valence_band_eV": 0.09}, "structure": {"cell": {"a": 5.55, "c": 7.266}, "sites": [["K", "1a", 0, 0, 0], ["Sc", "1b", 0, 0, 0.5], ["Cr", "2d", "1/3", "2/3", 0.2501], ["O", "2d", "1/3", "2/3", 0.0308], ["O", "6i", 0.1708, 0.8292, 0.324]], "relaxed_in": "r²SCAN", "starting_structure": "a calculated one from the Alexandria database"}, "ground_state": {"method": "r²SCAN", "program": "dft", "energy_above_hull_meV_per_atom": 0, "magnetic_order": "none"}, "notes_on_the_results": {"notes": ["Two bands meet at the conduction bottom, to within 5 meV.", "Holes, whose edge lies at Γ: 1.87 mₑ in the ab plane and 60 along c, with a harmonic mean of 2.76. Their density-of-states mass, with all bands and valleys, is 4.69 mₑ. At the edge's own wavevector, the next band lies 0.24 eV lower. Among the states within 0.1 eV of the edge, that vertical distance falls to about 0.09 eV."]}, "run_times": {"this_property": ["r²SCAN single point with band energies (12 atoms, 4×4×4 k-mesh, bands at 38 k-points): 13 s on 4 vCPUs (Intel Xeon).", "r²SCAN single point with band energies, 4 runs (12 atoms, 4×4×4 k-mesh): from 5 s (bands at 200 k-points) to 17 s (bands at 320 k-points) on 16 vCPUs, summing to 41 s.", "BoltzTraP2, band interpolation and Boltzmann transport (12 atoms, 9 bands, 397 irreducible k-points): 9 s on 4 vCPUs (Intel Xeon).", "Together these used 12 vCPU-minutes."]}}